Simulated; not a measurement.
{"formula": "C18H26", "space_group": "P-1", "property": "spin–orbit splittings at the band edges", "method": {"name": "r²SCAN with spin–orbit coupling", "program": "dft", "known_error": "In our tests on 11 semiconductors with no atom heavier than tellurium, r²SCAN's split-off energies were typically 5% under the measured ones (in Carrier and Wei, arXiv:cond-mat/0403409), while its gaps are usually too narrow, and its spin splittings have had only one test against measurement (Sakano et al., arXiv:1205.3005)."}, "notes": ["The bands, and so the gap, were made self-consistent with spin–orbit coupling, with no atom moved.", "The crystal has an inversion, which with time reversal keeps every level twofold, so no band's spins are split.", "Coordinates of k are in the reciprocal axes of the conventional cell.", "The remaining notes are on the crystal's structure and ground state.", "In a crystal of molecules, the gap in r²SCAN+rVV10 was typically 35 to 45% narrower than by G₀W₀ in our tests."], "structure": {"cell": {"a": 6.779, "b": 7.412, "c": 8.256, "alpha": 64.69, "beta": 68.41, "gamma": 69.19}, "sites": [["C", "2i", -0.0105, 0.2653, 0.0058], ["C", "2i", -0.0009, 0.1107, 0.9234], ["C", "2i", 0.1075, 0.7729, 0.3523], ["C", "2i", 0.1323, 0.1776, 0.6025], ["C", "2i", 0.1891, 0.8075, 0.1681], ["C", "2i", 0.1948, 0.1094, 0.7596], ["C", "2i", 0.229, 0.6892, 0.4971], ["C", "2i", 0.2721, 0.2128, 0.4092], ["C", "2i", 0.4229, 0.7474, 0.0715], ["H", "2i", -0.0053, 0.4156, 0.898], ["H", "2i", 0.1267, 0.216, 0.066], ["H", "2i", 0.1608, 0.7183, 0.8852], ["H", "2i", 0.1684, 0.7866, 0.5826], ["H", "2i", 0.2069, 0.5355, 0.5911], ["H", "2i", 0.2278, 0.374, 0.3229], ["H", "2i", 0.2503, 0.1215, 0.3447], ["H", "2i", 0.3612, 0.0654, 0.7689], ["H", "2i", 0.4035, 0.6795, 0.4375], ["H", "2i", 0.4447, 0.1743, 0.4043], ["H", "2i", 0.4413, 0.6709, 0.9773], ["H", "2i", 0.4994, 0.8769, -0.014], ["H", "2i", 0.5198, 0.6418, 0.1704]], "relaxed_in": "r²SCAN+rVV10", "starting_structure": "a measured one from the Crystallography Open Database"}, "values": {"r²SCAN_gap_without_the_coupling_eV": 2.91, "r²SCAN_gap_with_the_coupling_eV": 2.91, "valence_top_at": "zone-boundary point k = (0.5, 0, 0.5)", "conduction_bottom_at": "zone-boundary point k = (0, 0, 0.5)", "valence_spin_splitting_meV": 0, "valence_spin_splitting_coefficient_α_eV_Å": 0, "conduction_spin_splitting_meV": 0, "conduction_spin_splitting_coefficient_α_eV_Å": 0}, "ground_state": {"method": "r²SCAN+rVV10", "program": "dft", "energy_above_hull_meV_per_atom": 113, "magnetic_order": "none"}, "notes_on_the_results": {"notes": ["Without the coupling, neither edge is a threefold level that lies clear of the other bands, so no split-off energy is given.", "The remaining notes are on the crystal's structure and ground state.", "Its volume ends 7% smaller than in the measured structure from which it began. The calculation leaves out thermal and zero-point expansion."]}, "run_times": {"this_property": ["r²SCAN single point, 2 runs (44 atoms): 6 s (36 k-points) and 13 s (144 k-points) on 16 vCPUs (AMD EPYC).", "r²SCAN single point with band energies, 2 runs (44 atoms, 36 k-points): 9 s (bands at 60 k-points) and 11 s (bands at 146 k-points) on 16 vCPUs (AMD EPYC).", "r²SCAN+SOC single point with band energies (44 atoms, 36 k-points, with a search for the band edges over many further k-points): 11 s on 16 vCPUs (AMD EPYC).", "Together these used 13 vCPU-minutes."]}}